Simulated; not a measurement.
{"formula": "C13H13NO3", "space_group": "P-1", "property": "orbital make-up of the electronic states", "method": {"name": "r²SCAN+rVV10, with Löwdin's projections of the states", "program": "our DFT code", "known_error": "In our tests on 61 crystals, our DFT code and VASP agreed within 0.05 eV on a centre and 1 point on a share nine times in ten, but another choice of orbitals often changes a share by 10 to 60% of itself, and typically moves a centre by 0.1 eV, or by 0.3 for an early metal's d and 0.7 for a metal's p."}, "notes": ["Our DFT code projects the states on free atoms' orbitals, made orthogonal by Löwdin's method, and our own script averages over energy, so counts and shares are approximate.", "A shell's centre is the mean energy of the middle 80% of its filled states, over all its element's atoms, and its marks are the means around their 10% and 90% points. Its count includes its share of the bonds, so a formally empty shell has one too.", "Energies are from the valence-band top, and states are counted down to −12 eV. A shell may have gaps between its marks, so its centre is a mean and needn't be a level. Weight in a distant band can pull a mark far out, and the centre too.", "The shares of the highest filled and the lowest empty state are means over any states that are degenerate with them. Those within 0.3 eV can differ, since a flatter band nearby can outweigh that state.", "The rest of the states lies in shells that aren't named, such as most elements' outer s, or in no orbital, as between the atoms.", "The remaining notes are on the crystal's structure and ground state.", "In a crystal of molecules, the gap in r²SCAN+rVV10 was typically 35 to 45% narrower than by G₀W₀ in our tests."], "caution": "Some of these results are doubtful; see the notes after them.", "structure": {"cell": {"a": 7.28, "b": 8.218, "c": 9.97, "alpha": 96.31, "beta": 98.42, "gamma": 114.54}, "sites": [["C", "2i", 0.0225, 0.2546, 0.2641], ["C", "2i", 0.0771, 0.4416, 0.3401], ["C", "2i", 0.1506, 0.875, 0.5501], ["C", "2i", 0.1656, 0.1646, 0.8578], ["C", "2i", 0.1764, 0.0779, 0.7336], ["C", "2i", 0.2653, 0.0436, 0.5245], ["C", "2i", 0.2628, 0.3539, 0.8859], ["C", "2i", 0.2838, 0.1759, 0.6398], ["C", "2i", 0.3033, 0.7887, 0.0879], ["C", "2i", 0.3506, 0.0845, 0.4022], ["C", "2i", 0.3671, 0.4534, 0.7932], ["C", "2i", 0.366, 0.9698, 0.179], ["C", "2i", 0.3791, 0.366, 0.6698], ["H", "2i", 0.0635, 0.5459, 0.6472], ["H", "2i", 0.0844, 0.0899, 0.9297], ["H", "2i", 0.1037, 0.7438, 0.4871], ["H", "2i", 0.1754, 0.4698, 0.4421], ["H", "2i", 0.1602, 0.5403, 0.2805], ["H", "2i", 0.1359, 0.7085, 0.0642], ["H", "2i", 0.2574, 0.4237, 0.9829], ["H", "2i", 0.2954, 0.0503, 0.1326], ["H", "2i", 0.353, 0.8114, -0.0094], ["H", "2i", 0.3769, 0.7121, 0.1364], ["H", "2i", 0.4432, 0.601, 0.8177], ["H", "2i", 0.4616, 0.4435, 0.5993], ["H", "2i", 0.4667, 0.9484, 0.7958], ["O", "2i", 0.0705, 0.2251, 0.1558], ["O", "2i", 0.297, 0.9351, 0.3067], ["O", "2i", 0.4578, 0.2384, 0.3873], ["N", "2i", 0.0944, 0.8911, 0.6759]], "relaxed_in": "r²SCAN+rVV10", "starting_structure": "a measured one from the Crystallography Open Database"}, "values": {"filled_shells": {"C 2p": {"electrons_per_atom": 2.7, "centre_eV": -4.92, "lower_mark_eV": -8.8, "upper_mark_eV": -1.2}, "H 1s": {"electrons_per_atom": 0.7, "centre_eV": -5.39, "lower_mark_eV": -9.6, "upper_mark_eV": -2.9}, "O 2p": {"electrons_per_atom": 4.5, "centre_eV": -3.81, "lower_mark_eV": -7.7, "upper_mark_eV": -1.2}, "N 2p": {"electrons_per_atom": 3.0, "centre_eV": -5.94, "lower_mark_eV": -10.4, "upper_mark_eV": -1.1}}, "shares_within_0.3_eV_of_the_valence_band_top_percent": {"C 2p": 88, "O 2p": 6, "N 2p": 5, "H 1s": 1, "the rest": 1}, "shares_within_0.3_eV_of_the_conduction_band_bottom_percent": {"C 2p": 70, "O 2p": 22, "H 1s": 3, "N 2p": 1, "the rest": 3}, "shares_of_the_highest_filled_state_percent": {"C 2p": 88, "O 2p": 7, "N 2p": 4, "H 1s": 1, "the rest": 1}, "shares_of_the_lowest_empty_state_percent": {"C 2p": 69, "O 2p": 22, "H 1s": 4, "N 2p": 1, "the rest": 4}}, "ground_state": {"method": "r²SCAN+rVV10", "program": "our DFT code", "energy_above_hull_meV_per_atom": 172, "magnetic_order": "none"}, "notes_on_the_results": {"notes": ["What a shell has below the lowest energy that is counted, as in the 2s bands of N, O and F, is left out, so its count can be short. That limit may run through a band here, so the marks and centres of N 2p may depend on it.", "The remaining notes are on the crystal's structure and ground state.", "Its volume ends 9% smaller than in the measured structure from which it began. The calculation leaves out thermal and zero-point expansion."]}, "run_times": {"this_property": ["Our DFT code, r²SCAN+rVV10 single point with density of states (60 atoms, 48 k-points, 432-point k-mesh for the density of states): 98 s on 16 vCPUs (AMD EPYC)."]}}